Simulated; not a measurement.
{"formula": "Mn3Rh4Ge", "space_group": "I4/mmm", "property": "orbital make-up of the electronic states", "method": {"name": "r²SCAN, with Löwdin's projections of the states", "program": "our DFT code", "known_error": "In our tests on 61 crystals, our DFT code and VASP agreed within 0.05 eV on a centre and 1 point on a share nine times in ten, but another choice of orbitals often changes a share by 10 to 60% of itself, and typically moves a centre by 0.1 eV, or by 0.3 for an early metal's d and 0.7 for a metal's p."}, "notes": ["Our DFT code projects the states on free atoms' orbitals, made orthogonal by Löwdin's method, and our own script averages over energy, so counts and shares are approximate.", "A shell's centre is the mean energy of the middle 80% of its filled states, over all its element's atoms, and its marks are the means around their 10% and 90% points. Its count includes its share of the bonds, so a formally empty shell has one too.", "Energies are from the Fermi level, and states are counted down to −12 eV, or −17 for Ge 4s and Ge 4p. A shell may have gaps between its marks, so its centre is a mean and needn't be a level. Weight in a distant band can pull a mark far out, and the centre too.", "Densities of states are of both spins, and are converged to about 5%, except beside narrow peaks and in dips. Those at the Fermi level are averaged over about 0.1 eV, so beside a steep edge they take in its tail.", "The rest of the states lies in shells that aren't named, such as most elements' outer s, or in no orbital, as between the atoms. Most metals' empty p shells aren't projected on, so their neighbours' counts and shares take in part of that weight.", "The remaining notes are on the crystal's structure and ground state.", "r²SCAN can give a metal moments that are too large, or that the real one lacks, and can choose the wrong order.", "r²SCAN's large moments on Mn made several metals' volumes over 5% too large in our tests."], "values": {"filled_shells": {"Mn 3d": {"electrons_per_atom": 5.5, "centre_eV": -2.6, "lower_mark_eV": -4.6, "upper_mark_eV": -0.8}, "Rh 4d": {"electrons_per_atom": 8.5, "centre_eV": -2.61, "lower_mark_eV": -4.8, "upper_mark_eV": -0.8}, "Ge 4s": {"electrons_per_atom": 1.4, "centre_eV": -9.59, "lower_mark_eV": -10.5, "upper_mark_eV": -3.5}, "Ge 4p": {"electrons_per_atom": 2.9, "centre_eV": -4.36, "lower_mark_eV": -6.2, "upper_mark_eV": -1.2}}, "states_at_the_fermi_level_per_eV_per_atom": 0.52, "mean_states_per_eV_per_atom_in_ranges_from_the_fermi_level": {"−1.5 to 0 eV": 1.15, "−0.3 to 0 eV": 0.77, "0 to 0.3 eV": 0.29, "0 to 1.5 eV": 0.32}, "shares_at_the_fermi_level_percent": {"Rh 4d": 51, "Mn 3d": 36, "Ge 4p": 3, "Ge 4s": 1, "the rest": 10}, "states_at_the_fermi_level_per_eV_per_atom_of_its_element": {"Mn 3d": 0.5, "Rh 4d": 0.53, "Ge 4s": 0.024, "Ge 4p": 0.12}}, "structure": {"cell": {"a": 4.273, "c": 12.127}, "sites": [["Mn", "2a", 0, 0, 0], ["Mn", "4e", 0, 0, 0.2494], ["Rh", "8g", 0, 0.5, 0.1221], ["Ge", "2b", 0, 0, 0.5]], "relaxed_in": "r²SCAN", "starting_structure": "a calculated one from the Alexandria database"}, "ground_state": {"method": "r²SCAN", "program": "our DFT code", "energy_above_hull_meV_per_atom": 3, "magnetic_order": "ferromagnetic"}, "notes_on_the_results": {"notes": ["Within 1.5 eV of the Fermi level the density of states, per eV and atom and averaged over about 0.1 eV, is highest (2.00) at the lower end of that range. Within 1.5 eV of the Fermi level it is lowest (0.11) at +0.45 eV."]}, "run_times": {"this_property": ["Our DFT code, r²SCAN single point with density of states (8 atoms, 9×9×9 k-mesh, 16×16×16 k-mesh for the density of states, spin-polarised): 40 s on 16 vCPUs (AMD EPYC)."]}}